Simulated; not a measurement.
{"material": "amorphous In₆₇Sn₃₃ oxide", "nominal_atomic_percent": {"In": 25.14, "O": 62.48, "Sn": 12.38}, "how_its_cells_were_made": "The learned potential PET-MAD-S 1.6 cooled 6 melts of about 100 atoms (starting temperature 3700 to 4100 K) at 81 to 91 K/ps, with its pressure corrected to DFT's, to 45% of their starting temperature, and then to 300 K in a few ps. VASP, in r²SCAN+rVV10 without spin, then relaxed each glass's atoms and volume at 0 K. Springs kept the hot anions from pairing. So fast a quench leaves more disorder than a real glass has, and the composition may really crystallise or unmix.", "cells": 6, "density": {"method": "The volume that VASP's r²SCAN+rVV10 gave after the learned potential's quench.", "known_error": "It was 4% from the measured density (root mean square) in 45 oxide glasses and dense films.", "g_per_cm3": 6.78}, "thermal_conductivity": {"method": "Calculated by the harmonic theory of Allen and Feldman, in r²SCAN+rVV10 without spin, by our plane-wave PAW DFT code. That relaxed each cell's atoms again at its volume, to 0.003 eV/Å, and found its force constants by perturbation theory, at 500 eV and Γ. They were interpolated to 4×4×4 wavevectors, with the long-ranged forces of the Born charges. A mode's diffusivity sums its couplings to the others by the heat flux, and we gave that sum's delta function a Gaussian's standard deviation of 0.98 to 1.1 meV, which is four spacings of the lower half of the modes. The modes have Bose–Einstein statistics, and the structure is frozen at every temperature. Anharmonicity, the long free paths of sound waves, any electrons' heat and a film's interfaces are left out.", "known_error": "It usually reads low, and it failed its check on films. For about 55 bulk oxide glasses at room temperature, it gave a median 0.8 of the measured value, and 0.65 to 1.1 for eight in ten. About a quarter of those were measured as diffusivities, which we multiplied by our own heat capacities. For 19 oxide and nitride films the median was 0.8 too, but that range was 0.5 to 1.6, and it predicted the changes between one laboratory's films no better than assuming none. In–Zn and In–Ga–Zn oxides read 0.45 to 0.75, and no oxide of Hf or Zr could be checked. Other temperatures are nearly unchecked, and the cold values can be much lower still, as Si₃N₄'s was at 100 K.", "numerical_tests": "In tests on three to fourteen oxide cells each, other k-points, a higher cutoff or HSE06 moved the value at 300 K by under 2%. Twice the atoms moved Al₂O₃'s by 2%, and SiO₂'s by −1 ± 8%. VASP's force constants, with our own sum, agreed within 3% in two cells.", "cautions": ["Some of these results are doubtful; see the notes after them."], "at_300_k_w_per_m_k": 0.8, "its_standard_error_over_the_cells": 0.01, "by_cell_at_300_k_w_per_m_k": {"1": 0.786, "2": 0.768, "3": 0.837, "4": 0.817, "5": 0.809, "6": 0.781}, "thermal_diffusivity_at_300_k_mm2_per_s": 0.325, "by_temperature_w_per_m_k": {"100 K": 0.445, "150 K": 0.586, "200 K": 0.685, "250 K": 0.753, "300 K": 0.8, "400 K": 0.857, "500 K": 0.887, "600 K": 0.905}, "notes_on_the_results": {"cautions": ["In cells 2, 3 and 5, the Bragg reflections are near or over our limit for a glass, so there may be some crystalline order."]}}, "minimum_thermal_conductivity": {"method": "Cahill and Pohl's formula, for comparison, with the speeds of sound from Voigt's averages of VASP's r²SCAN+rVV10 elastic constants. For those a learned potential proposed how the ions follow a strain.", "known_error": "For about 75 oxides and nitrides, the value at 300 K was a median 1.0 times the measured one, and 0.7 to 1.6 for eight in ten. Such cells' Young's moduli average about a fifth under the measured ones, so the speeds are probably a tenth low.", "longitudinal_and_transverse_speeds_km_per_s": [5.11, 2.54], "at_300_k_w_per_m_k": 0.91, "at_high_temperature_w_per_m_k": 1.0}, "thermodynamics": {"method": "Our harmonic sums over the same r²SCAN+rVV10 modes of our DFT code, at constant volume.", "known_error": "They weren't checked against measurements. They leave out anharmonicity, expansion, the glass transition and the configurational entropy.", "heat_capacity_j_per_g_k": {"100 K": 0.162, "150 K": 0.235, "200 K": 0.292, "250 K": 0.334, "300 K": 0.363, "400 K": 0.401, "500 K": 0.421, "600 K": 0.434}, "vibrational_entropy_at_300_k_j_per_k_and_mole_of_atoms": 21.6, "zero_point_energy_mev_per_atom": 63.1}, "vibrations": {"method": "Our sums over the same harmonic r²SCAN+rVV10 modes and Allen–Feldman diffusivities of our DFT code, with the cells pooled. A participation ratio is 1 where all atoms share a mode's energy equally.", "known_error": "They weren't checked against measurements. In four cells of various glasses, VASP's wavenumbers agreed within about 5 cm⁻¹ (root mean square). So small a cell describes the lowest band poorly, and overstates a localised mode's participation ratio.", "columns": ["per cent of the modes", "their mean diffusivity in mm²/s", "per cent of the conductivity at 300 K", "their mean participation ratio at Γ", "per cent of the infrared intensity at Γ, by the Born charges of every cell"], "by_wavenumber_per_cm": {"0 to 50": [1.9, 0.861, 6.5, 0.16, 0.2], "50 to 100": [9.0, 0.474, 16.6, 0.28, 1.3], "100 to 150": [11.7, 0.427, 19.2, 0.31, 2.3], "150 to 200": [9.7, 0.387, 14.0, 0.36, 4.7], "200 to 250": [9.3, 0.283, 9.4, 0.37, 6.3], "250 to 300": [7.3, 0.209, 5.2, 0.36, 9.0], "300 to 350": [6.2, 0.22, 4.4, 0.28, 9.9], "350 to 400": [6.2, 0.24, 4.5, 0.26, 13.0], "400 to 450": [6.5, 0.275, 5.0, 0.27, 14.8], "450 to 500": [6.6, 0.28, 4.8, 0.28, 13.0], "500 to 550": [6.3, 0.268, 4.0, 0.27, 8.8], "550 to 600": [6.1, 0.237, 3.1, 0.24, 6.3], "600 to 650": [5.1, 0.183, 1.8, 0.19, 4.5], "650 to 700": [4.4, 0.131, 1.0, 0.13, 3.2], "700 to 750": [2.7, 0.061, 0.3, 0.07, 1.9], "750 to 800": [0.8, 0.025, 0.0, 0.03, 0.6], "800 to 850": [0.2, 0.004, 0.0, 0.02, 0.2]}}, "dielectric_response": {"method": "Perturbation theory in r²SCAN+rVV10 by our DFT code, on a shifted 2×2×2 mesh, with the ions' part from the harmonic modes at Γ. One soft mode can dominate that part in a cell, so these are medians over every cell.", "known_error": "These weren't themselves checked against measurements. In 356 oxide cells both constants were a median 2% above those of a method in VASP, whose static constant erred by about 25% against measured oxides. That one was 1.6 to 1.8 times too high for five of nine films with much La or Zr, and only 0.4 to 0.6 of the four highest measured constants, those of Nb₂O₅, SrTa₂O₆, LaLuO₃ and a bismuth borate.", "electronic_dielectric_constant": 4.41, "static_dielectric_constant": 16.5, "mean_born_charges_e": {"In": 3.31, "O": -2.13, "Sn": 4.04}}, "run_times": ["r²SCAN+rVV10 relaxation, perturbation theory with a field and Allen–Feldman sums in our DFT code, 6 runs (96 to 104 atoms): 569 to 834 s each on 16 vCPUs (AMD EPYC)."]}